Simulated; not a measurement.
{"formula": "CH6N6O", "space_group": "P2_1/c", "property": "orbital make-up of the electronic states", "method": {"name": "r²SCAN+rVV10, with Löwdin's projections of the states", "program": "our DFT code", "known_error": "In our tests on 61 crystals, our DFT code and VASP agreed within 0.05 eV on a centre and 1 point on a share nine times in ten, but another choice of orbitals often changes a share by 10 to 60% of itself, and typically moves a centre by 0.1 eV, or by 0.3 for an early metal's d and 0.7 for a metal's p."}, "notes": ["Our DFT code projects the states on free atoms' orbitals, made orthogonal by Löwdin's method, and our own script averages over energy, so counts and shares are approximate.", "A shell's centre is the mean energy of the middle 80% of its filled states, over all its element's atoms, and its marks are the means around their 10% and 90% points. Its count includes its share of the bonds, so a formally empty shell has one too.", "Energies are from the valence-band top, and states are counted down to −12 eV. A shell may have gaps between its marks, so its centre is a mean and needn't be a level. Weight in a distant band can pull a mark far out, and the centre too.", "The shares of the highest filled and the lowest empty state are means over any states that are degenerate with them. Those within 0.3 eV can differ, since a flatter band nearby can outweigh that state.", "The rest of the states lies in shells that aren't named, such as most elements' outer s, or in no orbital, as between the atoms.", "The remaining notes are on the crystal's structure and ground state.", "In a crystal of molecules, the gap in r²SCAN+rVV10 was typically 35 to 45% narrower than by G₀W₀ in our tests."], "caution": "Some of these results are doubtful; see the notes after them.", "values": {"filled_shells": {"C 2p": {"electrons_per_atom": 1.9, "centre_eV": -6.46, "lower_mark_eV": -11.4, "upper_mark_eV": -2.2}, "H 1s": {"electrons_per_atom": 0.5, "centre_eV": -7.56, "lower_mark_eV": -8.9, "upper_mark_eV": -4.9}, "O 2p": {"electrons_per_atom": 4.8, "centre_eV": -3.12, "lower_mark_eV": -6.8, "upper_mark_eV": -0.3}, "N 2p": {"electrons_per_atom": 3.5, "centre_eV": -5.24, "lower_mark_eV": -9.8, "upper_mark_eV": -1.0}}, "shares_within_0.3_eV_of_the_valence_band_top_percent": {"N 2p": 58, "O 2p": 33, "C 2p": 5, "H 1s": 1, "the rest": 2}, "shares_within_0.3_eV_of_the_conduction_band_bottom_percent": {"N 2p": 89, "H 1s": 3, "C 2p": 2, "O 2p": 1, "the rest": 5}, "shares_of_the_highest_filled_state_percent": {"N 2p": 62, "O 2p": 30, "C 2p": 6, "H 1s": 1, "the rest": 1}, "shares_of_the_lowest_empty_state_percent": {"N 2p": 87, "H 1s": 5, "C 2p": 2, "O 2p": 1, "the rest": 5}}, "structure": {"cell": {"a": 10.523, "b": 6.594, "c": 6.577, "beta": 102}, "sites": [["C", "4e", 0.2014, 0.2099, 0.3234], ["H", "4e", 0.0303, 0.7381, 0.0916], ["H", "4e", 0.1151, 0.6226, 0.443], ["H", "4e", 0.1192, 0.6186, 0.9482], ["H", "4e", 0.1937, 0.7382, 0.6534], ["H", "4e", 0.4092, 0.598, 0.7224], ["H", "4e", 0.4008, 0.6252, 0.9677], ["O", "4e", 0.0976, 0.1107, 0.3091], ["N", "4e", 0.1141, 0.7501, 0.0335], ["N", "4e", 0.2193, 0.0878, 0.8324], ["N", "4e", 0.3224, 0.1281, 0.3347], ["N", "4e", 0.3506, 0.5764, 0.8264], ["N", "4e", 0.3479, 0.054, 0.8473], ["N", "4e", 0.4115, 0.2213, 0.8498]], "relaxed_in": "r²SCAN+rVV10", "starting_structure": "a measured one from the Crystallography Open Database"}, "ground_state": {"method": "r²SCAN+rVV10", "program": "our DFT code", "energy_above_hull_meV_per_atom": 215, "magnetic_order": "none"}, "notes_on_the_results": {"notes": ["What a shell has below the lowest energy that is counted, as in the 2s bands of N, O and F, is left out, so its count can be short. That limit may run through a band here, so the marks and centres of C 2p may depend on it.", "The remaining notes are on the crystal's structure and ground state.", "Its volume ends 6% smaller than in the measured structure from which it began. The calculation leaves out thermal and zero-point expansion."]}, "run_times": {"this_property": ["Our DFT code, r²SCAN+rVV10 single point with density of states (56 atoms, 48 k-points, 486-point k-mesh for the density of states): 70 s on 16 vCPUs (AMD EPYC)."]}}